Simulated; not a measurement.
{"series": "The ions of M(vinyl)(NMe2)3, in the gas", "what_changes": "the central atom, M", "about": "These values are gathered from the members' own records, and the series may have further members that aren't given here. A pair of members is compared in the methods that have both. The methods disagree on it if two put it in opposite orders, each by more than any stated margin, and it's otherwise too close to tell if one is within that margin. Signs are counted likewise. A percentage is null where the mean size is within the margin. Agreement between methods doesn't show that they're right.", "quantities": [{"quantity": "the vertical ionisation energy, in eV", "methods_and_checks": ["Single points in PySCF, in a triple-zeta basis with diffuse functions (quadruple zeta for CCSD(T)), on ωB97X-D3(BJ) structures, with a shared spin–orbit shift and, unless the value is vertical, zero-point energy. A member may never have been made. The check that follows covers only the members that are marked as within it. On 24 measured vertical ionisation energies of transition metals' compounds (d⁰ and d¹⁰ halides and oxides, metallocenes and two carbonyls), ωB97M-V is off by a mean of 0.22 eV (2.3%), which passes the limit of 5% that was set beforehand, as do its trends."], "members": [{"member": "Ti(vinyl)(NMe2)3", "ωB97M-V": 7.9, "PBE0-D3(BJ)": 7.55, "r²SCAN-D4": 7.22, "B2GP-PLYP-D3(BJ)": 7.83}, {"member": "Zr(vinyl)(NMe2)3", "ωB97M-V": 7.89, "PBE0-D3(BJ)": 7.37, "r²SCAN-D4": 7.01, "B2GP-PLYP-D3(BJ)": 7.86}, {"member": "Hf(vinyl)(NMe2)3", "ωB97M-V": 7.92, "PBE0-D3(BJ)": 7.46, "r²SCAN-D4": 7.1, "B2GP-PLYP-D3(BJ)": 7.89}], "agreement": {"margin": 0.05, "all methods": {"on_each_member's_sign": {"agree": 3, "disagree": 0}, "on_each_pair's_order": {"agree": 0, "disagree": 1, "too_close_to_tell": 2}}, "PBE0-D3(BJ) against ωB97M-V": {"on_each_member's_sign": {"agree": 3, "disagree": 0}, "on_each_pair's_order": {"agree": 0, "disagree": 0, "too_close_to_tell": 3}, "mean_difference": -0.443, "mean_absolute_difference_as_percent_of_the_mean_size": 5.6, "mean_absolute_difference_in_changes_between_members_as_percent_of_their_mean_size": null}, "r²SCAN-D4 against ωB97M-V": {"on_each_member's_sign": {"agree": 3, "disagree": 0}, "on_each_pair's_order": {"agree": 0, "disagree": 0, "too_close_to_tell": 3}, "mean_difference": -0.793, "mean_absolute_difference_as_percent_of_the_mean_size": 10.0, "mean_absolute_difference_in_changes_between_members_as_percent_of_their_mean_size": null}, "B2GP-PLYP-D3(BJ) against ωB97M-V": {"on_each_member's_sign": {"agree": 3, "disagree": 0}, "on_each_pair's_order": {"agree": 0, "disagree": 0, "too_close_to_tell": 3}, "mean_difference": -0.0433, "mean_absolute_difference_as_percent_of_the_mean_size": 0.5, "mean_absolute_difference_in_changes_between_members_as_percent_of_their_mean_size": null}}}, {"quantity": "the adiabatic ionisation energy, in eV", "methods_and_checks": ["Single points in PySCF, in a triple-zeta basis with diffuse functions (quadruple zeta for CCSD(T)), on ωB97X-D3(BJ) structures, with a shared spin–orbit shift and, unless the value is vertical, zero-point energy. A member may never have been made. Each ion has the lowest form that any start reached. Other isomers weren't searched for, and may lie lower. The check that follows covers only the members that are marked as within it. On 23 measured adiabatic ionisation energies of transition metals' compounds (small oxides, carbonyls, Cp compounds and three monofluorides), ωB97M-V is off by a mean of 0.22 eV (2.9%), which passes the limit of 5% that was set beforehand, as do its trends."], "members": [{"member": "Ti(vinyl)(NMe2)3", "note": "Ti(vinyl)(NMe2)3⁺ has 1 new Ti–C contact at a bonding distance (2.36 Å) and 1 new Ti–H contact at a bonding distance (2.09 Å). So this value isn't comparable with an intact ion's.", "ωB97M-V": 7.07, "PBE0-D3(BJ)": 6.9, "r²SCAN-D4": 6.77, "B2GP-PLYP-D3(BJ)": 7.01}, {"member": "Zr(vinyl)(NMe2)3", "note": "Zr(vinyl)(NMe2)3⁺ has 1 new Zr–C contact at a bonding distance (2.52 Å) and 1 new Zr–H contact at a bonding distance (2.24 Å). So this value isn't comparable with an intact ion's.", "ωB97M-V": 6.96, "PBE0-D3(BJ)": 6.79, "r²SCAN-D4": 6.67, "B2GP-PLYP-D3(BJ)": 6.95}, {"member": "Hf(vinyl)(NMe2)3", "ωB97M-V": 7.15, "PBE0-D3(BJ)": 6.94, "r²SCAN-D4": 6.78, "B2GP-PLYP-D3(BJ)": 7.12}], "agreement": {"margin": 0.05, "all methods": {"on_each_member's_sign": {"agree": 3, "disagree": 0}, "on_each_pair's_order": {"agree": 2, "disagree": 0, "too_close_to_tell": 1}}, "PBE0-D3(BJ) against ωB97M-V": {"on_each_member's_sign": {"agree": 3, "disagree": 0}, "on_each_pair's_order": {"agree": 2, "disagree": 0, "too_close_to_tell": 1}, "mean_difference": -0.183, "mean_absolute_difference_as_percent_of_the_mean_size": 2.6, "mean_absolute_difference_in_changes_between_members_as_percent_of_their_mean_size": 21.1}, "r²SCAN-D4 against ωB97M-V": {"on_each_member's_sign": {"agree": 3, "disagree": 0}, "on_each_pair's_order": {"agree": 2, "disagree": 0, "too_close_to_tell": 1}, "mean_difference": -0.32, "mean_absolute_difference_as_percent_of_the_mean_size": 4.5, "mean_absolute_difference_in_changes_between_members_as_percent_of_their_mean_size": 42.1}, "B2GP-PLYP-D3(BJ) against ωB97M-V": {"on_each_member's_sign": {"agree": 3, "disagree": 0}, "on_each_pair's_order": {"agree": 3, "disagree": 0}, "mean_difference": -0.0333, "mean_absolute_difference_as_percent_of_the_mean_size": 0.5, "mean_absolute_difference_in_changes_between_members_as_percent_of_their_mean_size": 26.3}}}, {"quantity": "the adiabatic electron affinity, in eV", "methods_and_checks": ["Single points in PySCF, in a triple-zeta basis with diffuse functions (quadruple zeta for CCSD(T)), on ωB97X-D3(BJ) structures, with a shared spin–orbit shift and, unless the value is vertical, zero-point energy. A member may never have been made. Each ion has the lowest form that any start reached. Other isomers weren't searched for, and may lie lower. The check that follows covers only the members that are marked as within it. On 36 measured adiabatic electron affinities of transition metals' compounds (mostly oxides and carbonyls, with only two halides), ωB97M-V is off by a mean of 0.20 eV (9.8%), which passes the limit of 12% that was set beforehand, as do its trends."], "members": [{"member": "Ti(vinyl)(NMe2)3", "ωB97M-V": 0.62, "PBE0-D3(BJ)": 0.5, "r²SCAN-D4": 0.32, "B2GP-PLYP-D3(BJ)": 0.21}, {"member": "Zr(vinyl)(NMe2)3", "note": "In ωB97M-V the anion lies above the neutral and a free electron, so it's at best metastable.", "ωB97M-V": -0.13, "PBE0-D3(BJ)": -0.01, "r²SCAN-D4": 0.06, "B2GP-PLYP-D3(BJ)": -0.23}, {"member": "Hf(vinyl)(NMe2)3", "note": "In ωB97M-V the anion lies above the neutral and a free electron, so it's at best metastable.", "ωB97M-V": -0.39, "PBE0-D3(BJ)": -0.25, "r²SCAN-D4": -0.15, "B2GP-PLYP-D3(BJ)": -0.44}], "agreement": {"margin": 0.05, "all methods": {"on_each_member's_sign": {"agree": 2, "disagree": 1}, "on_each_pair's_order": {"agree": 3, "disagree": 0}}, "PBE0-D3(BJ) against ωB97M-V": {"on_each_member's_sign": {"agree": 2, "disagree": 0, "too_close_to_tell": 1}, "on_each_pair's_order": {"agree": 3, "disagree": 0}, "mean_difference": 0.0467, "mean_absolute_difference_as_percent_of_the_mean_size": 33.3, "mean_absolute_difference_in_changes_between_members_as_percent_of_their_mean_size": 25.7}, "r²SCAN-D4 against ωB97M-V": {"on_each_member's_sign": {"agree": 2, "disagree": 1}, "on_each_pair's_order": {"agree": 3, "disagree": 0}, "mean_difference": 0.0433, "mean_absolute_difference_as_percent_of_the_mean_size": 64.0, "mean_absolute_difference_in_changes_between_members_as_percent_of_their_mean_size": 53.5}, "B2GP-PLYP-D3(BJ) against ωB97M-V": {"on_each_member's_sign": {"agree": 3, "disagree": 0}, "on_each_pair's_order": {"agree": 3, "disagree": 0}, "mean_difference": -0.187, "mean_absolute_difference_as_percent_of_the_mean_size": 49.1, "mean_absolute_difference_in_changes_between_members_as_percent_of_their_mean_size": 35.6}}}, {"quantity": "the peak of the total cross section for ionisation by electrons, in Å²", "methods_and_checks": ["The binary-encounter-Bethe (BEB) model, on PySCF's Hartree–Fock orbitals with its threshold moved to DFT's ionisation energy, or on G₀W₀'s levels from ωB97X-D3(BJ). Both have core potentials beyond Ne. On 1 measured peak cross section of a transition metal's compound, BEB on Hartree–Fock's levels is off by 0.30 Å² (2.0%), but that is too few to judge."], "members": [{"member": "Ti(vinyl)(NMe2)3", "BEB on Hartree–Fock's levels": 31.6, "BEB on G₀W₀'s levels": 36.6}, {"member": "Zr(vinyl)(NMe2)3", "BEB on Hartree–Fock's levels": 33.0, "BEB on G₀W₀'s levels": 37.5}, {"member": "Hf(vinyl)(NMe2)3", "BEB on Hartree–Fock's levels": 32.8, "BEB on G₀W₀'s levels": 37.2}], "agreement": {"BEB on G₀W₀'s levels against BEB on Hartree–Fock's levels": {"on_each_member's_sign": {"agree": 3, "disagree": 0}, "on_each_pair's_order": {"agree": 3, "disagree": 0}, "mean_difference": 4.63, "mean_absolute_difference_as_percent_of_the_mean_size": 14.3, "mean_absolute_difference_in_changes_between_members_as_percent_of_their_mean_size": 42.9}}}, {"quantity": "the mean static electronic polarisability, in Å³", "methods_and_checks": ["ωB97M-V without its VV10 term, in PySCF, with all electrons in x2c-TZVPPall and diffuse functions. The polarisability is the electronic part alone, from the dipole in small static fields. The check that follows covers only the members that are marked as within it. On 16 measured polarisabilities (of hydrides, halides, three metallocenes and OsO4), ωB97M-V is off by a mean of 0.31 Å³ (3.6%), which passes the limit of 6% that was set beforehand, as do its trends."], "members": [{"member": "Ti(vinyl)(NMe2)3", "ωB97M-V": 25.9}, {"member": "Zr(vinyl)(NMe2)3", "ωB97M-V": 26.3}, {"member": "Hf(vinyl)(NMe2)3", "ωB97M-V": 25.8}]}]}